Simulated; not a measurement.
{"formula": "RbBH4", "space_group": "F-43m", "property": "band gap", "method": {"name": "HSE06, without phonons or spin–orbit coupling, but for the values that name the coupling", "program": "dft"}, "values": {"band_gap_eV": 7.34, "gap_type": "indirect", "valence_top_at": "Γ", "conduction_bottom_at": "X", "least_direct_gap_eV": 7.45, "least_direct_gap_at": "X", "band_gap_with_spin_orbit_eV": 7.34}, "structure": {"cell": {"a": 6.932}, "sites": [["Rb", "4a", 0, 0, 0], ["B", "4b", 0.5, 0.5, 0.5], ["H", "16e", 0.398, 0.398, 0.398]], "relaxed_in": "r²SCAN", "starting_structure": "a calculated one from the Materials Project"}, "ground_state": {"method": "r²SCAN", "program": "dft", "energy_above_hull_meV_per_atom": 0, "band_gap_eV": 6.49, "magnetic_order": "none"}, "notes_on_the_results": {"notes": ["Spin–orbit coupling doesn't change the gap in r²SCAN on this structure, and so is taken not to change HSE06's."], "on_the_method": {"known_error": "In our tests on 19 crystals other than halides to which it gave over 6 eV, HSE06 missed the measured gap, mostly an edge of absorption, by 0.65 eV on average, and was usually too narrow."}}, "run_times": {"this_property": ["HSE06 single point (6 atoms, 4×4×4 k-mesh): 9 s on 16 vCPUs (Intel Xeon).", "r²SCAN+SOC single point with band energies (6 atoms, 5×5×5 k-mesh, with a search for the band edges over many further k-points): 4 s on 16 vCPUs (AMD EPYC).", "Together these used 3.5 vCPU-minutes.", "Of these, the runs added for a study of the band edges with spin–orbit coupling (methods run: r²SCAN+SOC) used 64 vCPU-seconds.", "A calculation may also rest on runs that weren't added for it."]}}